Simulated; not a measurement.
{"formula": "BiFeO3", "space_group": "R3c", "property": "refractive index and optical absorption", "method": {"name": "r²SCAN+U by independent particles, moved to HSE06's gap, without excitons, local fields, phonons or spin–orbit coupling", "program": "dft", "known_error": "We have no test on magnets, and in our tests on 54 other crystals with direct gaps over 1.2 eV, it missed the refractive index measured below the gap by 3% on average."}, "notes": ["In a magnet one shift for all transitions is crude, and those within an ion's own shell, which colour many such crystals, are missing. If p, d or f levels of Bi form a band edge, spin–orbit coupling mixes them, which can brighten a weak or forbidden transition, though not one that parity forbids.", "Spin–orbit coupling, which is left out, narrows the band gap by an estimated 0.08 eV, and may move the onsets by as much.", "The onsets share the error of HSE06's gap. In our tests on 44 magnetic insulators of 3d metals, HSE06 missed the measured gap, mostly an edge of absorption, by 0.7 eV on average, and was usually too wide.", "Coordinates of k are in the reciprocal axes of the conventional cell.", "The remaining notes are on the crystal's structure and ground state.", "In our tests on oxides, the gap in r²SCAN with a U missed measured ones by 0.5 eV on average, and was about as often too wide as too narrow.", "r²SCAN+U can choose the wrong magnetic order, or give one to a crystal that really has none."], "values": {"refractive_index_at_long_wavelengths": 2.47, "electronic_permittivity": 6.1, "refractive_index_at_589_nm": 2.61, "refractive_index_at_589_nm_by_polarisation": {"across c": 2.64, "along c": 2.53}, "birefringence_at_long_wavelengths": 0.089, "birefringence_at_589_nm": 0.117, "abbe_number": 14, "onset_of_direct_absorption_at_1_per_μm_eV": 3.48, "onset_above_band_gap_eV": 0.05, "onset_of_direct_absorption_at_10_per_μm_eV": 3.63, "direct_absorption_at_589_nm_per_μm": 0, "efficiency_of_an_ideal_solar_cell_0.5_μm_thick_by_direct_absorption_percent": 1.3}, "measured": ["The measured refractive index is 2.836, for light of 800 nm polarised in the basal plane, by spectroscopic ellipsometry, on a film (Kumar et al., arXiv:0801.1626, 2008).", "The measured birefringence is about 0.34, optically negative, for light of 550 nm, at 24 °C, from an oblique cut's birefringence, on a single-domain crystal (Rivera and Schmid, Ferroelectrics, 1997).", "The exciton's binding lowers it too, and only some calculations include that. It can lie above a calculated one where the gap is indirect or forbidden, or where it is read from a Tauc plot, which depends on the kind of transition that is assumed.", "An index that is measured with visible or near-infrared light lies above its long-wavelength limit, and the more so the nearer the light is to the gap.", "Measured on BiFeO3 (R3c): refractive index 2.6 (film, at 635 nm, approximate, on quartz, grown at 700 °C, transmission).", "Measured on BiFeO3 (rhombohedral 3m perovskite, R3c): refractive index 2.836 (film, 47 nm, at 800 nm, in the basal plane, spectroscopic ellipsometry).", "Measured on BiFeO3 (R3c): refractive index 2.6 (film, at 635 nm, transmission).", "Measured on BiFeO3 (R3c): refractive index 3.22 (at 600 nm, 298 K, polycrystalline film, graded-index model, spectroscopic ellipsometry).", "Measured on BiFeO3 (perovskite, R3c): refractive index 3.22 (at 600 nm, polycrystalline film with some voids, graded-index fit, spectroscopic ellipsometry)."], "structure": {"cell": {"a": 5.586, "c": 13.906}, "sites": [["Bi", "6a", 0, 0, 0], ["Fe", "6a", 0, 0, 0.2207], ["O", "18b", 0.1094, 0.352, 0.2854]], "relaxed_in": "r²SCAN+U (U = 2.5 eV on Fe)", "starting_structure": "a measured one from the Crystallography Open Database"}, "ground_state": {"method": "r²SCAN+U", "program": "dft", "energy_above_hull_meV_per_atom": 4, "magnetic_order": "antiferromagnetic"}, "notes_on_the_results": {"notes": ["Every transition is moved up by 0.78 eV, which makes the least direct gap 3.47 eV, as in HSE06. The band gap in HSE06 is 3.43 eV, and without phonons nothing is absorbed between the two.", "The transition across r²SCAN+U's least direct gap, at the zone-boundary point k = (0, 0, 1.5), is weak: its Kane energy 2|p|²/m is 0.02 eV, as a mean over polarisations (0.00 across c and 0.05 along c). The first transition at that point whose mean Kane energy is 1 eV or more lies 1.40 eV higher.", "Up to 10 eV, the mean ε₂, smoothed, has peaks of 9.0 at 5.3 eV and 8.9 at 7.3 eV."]}, "run_times": {"this_property": ["HSE06 single point with band energies (10 atoms, 4×4×4 k-mesh, bands at 4 k-points, spin-polarised): 47 s on 16 vCPUs (AMD EPYC 9R45).", "r²SCAN+U single point with independent-particle optics, 2 runs (10 atoms, 7×7×7 k-mesh, spin-polarised): 17 s (1 k-point for the optics, 26 empty bands) and 6.2 min (39 empty bands) on 16 vCPUs (AMD EPYC).", "Together these used 1.9 vCPU-hours."]}}